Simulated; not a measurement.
{"formula": "CrRuO4", "space_group": "Cmmm", "property": "electric field gradients and quadrupole couplings", "method": {"name": "r²SCAN+U (U = 1 eV on Cr)", "program": "dft", "known_error": "In our tests on 74 crystals, none a known magnet or with a U, 83 quadrupole couplings lay typically 10% from the measured ones, but small ones can be far off, and in four salts with nearly degenerate d orbitals Fe's Mössbauer splittings were mostly 1.6 to 3 times too large."}, "notes": ["The gradients are for atoms at rest. Vzz is the tensor's principal value of largest size. A coupling is the size of eQVzz/h, for the isotope's tabulated quadrupole moment Q (Stone, IAEA, INDC(NDS)-0833, 2021). A site's number counts its element's sites in the structure's order.", "The gradients are those of the magnetic state, whose order, uneven filling of the orbitals or slight distortion can give a site a gradient or an asymmetry that the structure's symmetry forbids. Where it makes a site's atoms differ, the largest is given. An NQR line leaves out the hyperfine field of that order, which would split it.", "The remaining notes are on the crystal's structure and ground state.", "r²SCAN+U can choose the wrong magnetic order, or give one to a crystal that really has none."], "caution": "Some of these results are doubtful; see the notes after them.", "structure": {"cell": {"a": 6.368, "b": 6.486, "c": 2.945}, "sites": [["Cr", "2a", 0, 0, 0], ["Ru", "2c", 0.5, 0, 0.5], ["O", "4h", 0.1955, 0, 0.5], ["O", "4i", 0, 0.2987, 0]], "relaxed_in": "r²SCAN+U (U = 1 eV on Cr)", "starting_structure": "a calculated one from the Open Quantum Materials Database"}, "values": {"sites": {"Cr": {"Vzz_1e21_V_per_m2": -3.54, "asymmetry": 0.65, "isotope": "53Cr", "quadrupole_coupling_size_MHz": 12.9, "highest_NQR_line_MHz": 6.87}, "Ru": {"Vzz_1e21_V_per_m2": -4.94, "asymmetry": 0.58, "isotope": "101Ru", "quadrupole_coupling_size_MHz": 55.0, "highest_NQR_line_MHz": 15.6}, "O1": {"Vzz_1e21_V_per_m2": 5.15, "asymmetry": 0.73, "Vzz_axis": "along a (towards a neighbouring Ru)", "isotope": "17O", "quadrupole_coupling_size_MHz": 3.19, "highest_NQR_line_MHz": 0.881}, "O2": {"Vzz_1e21_V_per_m2": -7.49, "asymmetry": 0.06, "Vzz_axis": "along a", "isotope": "17O", "quadrupole_coupling_size_MHz": 4.64, "highest_NQR_line_MHz": 1.39}}}, "ground_state": {"method": "r²SCAN+U", "program": "dft", "energy_above_hull_meV_per_atom": 7, "magnetic_order": "ferrimagnetic"}, "notes_on_the_results": {"notes": ["By Löwdin's projections, O1's p orbital along the axis of Vzz holds 1.56 electrons, and the two across it 1.68 each on average; O2's p orbital along the axis of Vzz holds 1.72 electrons, and the two across it 1.57 each on average. These counts move charge from anions to cations, so they compare only between sites with like neighbours, and to about 0.03 electron. In our tests an imbalance of under 0.2 electron followed the gradient poorly.", "At Cr and Ru, a coarser mesh of k-points may change the gradient by up to a quarter, or by 0.04 × 10²¹ V/m² where it is small.", "The remaining notes are on the crystal's structure and ground state.", "The electrons with a U may settle in several states, and this is the lowest that a search found in this cell.", "The crystal comes out as a metal with its U, which suits insulators: a U favours moments, and an order of charges or orbitals that would open a gap can be missed.", "The ground state leaves out spin–orbit coupling, which is strong on Ru, and can change or remove the moments, and with them the order and any gap."]}, "run_times": {"this_property": ["r²SCAN+U single point with electric field gradients, 2 runs (6 atoms, spin-polarised): 26 s (2,940 k-points) and 57 s (6,156 k-points) on 16 vCPUs (AMD EPYC).", "r²SCAN+U single point (6 atoms, 1,440 k-points, spin-polarised): 49 s on 4 vCPUs (AMD EPYC).", "Together these used 25 vCPU-minutes."]}}